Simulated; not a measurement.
{"formula": "Tb6Ni2Ga", "space_group": "Immm", "property": "optical response and colour of a metal", "method": {"name": "r²SCAN", "program": "our DFT code", "known_error": "In our tests on 21 metals, its reflectance near 633 nm missed the measured one by 4 percentage points in the median, but by 19 to 28 in copper, TiN and AuAl₂, and in an earlier test by 38 in VN."}, "notes": ["The spectrum is that of independent particles, without local fields or spin–orbit coupling. The free electrons' damping isn't calculated, but taken as 0.1 eV. The transitions between bands are smeared by 0.1 eV, and their lifetimes, which would smooth peaks and dips, are left out.", "A reflectance is a flat surface's at normal incidence, and the colour is that of its mirror reflection in daylight. They and ε are means over polarisations. The film is free-standing and has that mean ε, and the sunlight is AM1.5G. The sphere is far smaller than the wavelength, and a value for a range is a mean over photon energy.", "The 4f electrons of Tb are held in the core, so every transition from or to them is missing.", "The lowest plasmon is taken as the first energy at which ε₁ rises through zero with an ε₂ under 2, or under 5 if that zero is sharp. The strongest peak of energy loss can lie far higher. Over 8 eV ε₁ often grazes zero, so the plasmon can be many eV wide, and another zero could have counted. Its energy hasn't been tested against measurement.", "The remaining notes are on the crystal's structure and ground state.", "Tb is calculated as trivalent, with its 4f electrons held in the core, so their moment and levels are left out. Its PAW file is pslibrary's, regenerated with an added f projector that was set by agreement with VASP."], "values": {"unscreened_plasma_energy_of_free_electrons_eV": 1.95, "least_unscreened_plasma_energy_over_polarisations_eV": 1.57, "polarisation_of_plasmon_and_onset": "along a", "lowest_plasmon_eV": 13.08, "interband_onset_eV": null, "reflectance_percent": {"450 nm": 51, "550 nm": 54, "633 nm": 58, "650 nm": 58}, "permittivity_at_633_nm": {"ε1": -4.0, "ε2": 20}, "interband_ε2": {"0.5 eV": 63, "0.75 eV": 51, "1 eV": 39, "1.25 eV": 33, "1.5 eV": 26, "2 eV": 19, "3 eV": 13, "5 eV": 5.6}, "plasmonic_quality_−ε1/ε2_at_633_nm": 0.2, "colour_CIELAB": {"L*": 79, "a*": 2, "b*": 4, "C*": 4}, "sunlight_absorbed_by_an_opaque_piece_percent": 41, "daylight_through_a_10_nm_film_percent": 26, "width_of_hyperbolic_range_eV": 0.0, "absorption_of_a_small_sphere_in_water_um2_per_um3": {"400 to 700 nm": 17, "700 to 1350 nm": 5.0}, "mean_interband_ε2_from_800_to_2500_nm": 41}, "structure": {"cell": {"a": 9.224, "b": 9.658, "c": 9.921}, "sites": [["Tb", "8l", 0, 0.3045, 0.2334], ["Tb", "8m", 0.1926, 0, 0.1726], ["Tb", "8n", 0.287, 0.3209, 0], ["Ni", "4g", 0, 0.1499, 0], ["Ni", "4i", 0, 0, 0.3775], ["Ga", "2b", 0, 0.5, 0.5], ["Ga", "2d", 0.5, 0, 0.5]], "relaxed_in": "r²SCAN", "starting_structure": "a calculated one from the Materials Project"}, "ground_state": {"method": "r²SCAN", "program": "our DFT code", "energy_above_hull_meV_per_atom": 6, "magnetic_order_without_4f_moments": "none"}, "notes_on_the_results": {"notes": ["The free electrons' plasma energy is 1.95 eV (2.2 along a, 1.6 along b and 2.0 along c). The plasmon is given for light polarised along a, where the crystal conducts best. That polarisation's ε₁ first rises through zero at 0.73 eV, but with an ε₂ of 43 that is too damped to count as a plasmon. The lowest zero that is sharp, or has little loss, is the plasmon at 13.08 eV.", "For light polarised along a, the ε₂ of the transitions between bands is already over 1 at 0.3 eV, the lowest energy that is looked at, so no onset is given. A clear window, in which it stays under 1 just above the plasmon, is looked for only where the plasmon lies under 5 eV.", "At 633 nm, by axis, ε is 0.25 + 19i along a, −4.5 + 17i along b and −7.9 + 24i along c. Depending on the polarisation, it reflects 52% along a, 57% along b and 63% along c, a contrast of 11 points.", "The absorption of a small sphere of it in water has no strong, clear peak between 0.5 and 5 eV, but rises to 94 μm² per μm³ by 5 eV. The sphere's plasmon needs ε₁ near −3.5 and a small ε₂.", "From 0.82 eV to 1.35 eV, ε₁ is negative for one polarisation and positive for another, and that is the widest of several such stretches. But to count as hyperbolic it has to be larger in size than ε₂ in both, and no such range is 0.05 eV wide. Within that stretch it comes nearest at 1.08 eV, where ε is 1.5 + 31i along a, −7.7 + 37i along b and 5.4 + 40i along c."]}, "run_times": {"this_property": ["Our DFT code, r²SCAN single point with independent-particle optics (18 atoms, 192 k-points, 319 bands, k·p interpolation between the k-points): 2.2 min on 16 vCPUs (AMD EPYC)."]}}